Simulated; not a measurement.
{"material": "amorphous Ge₂₁As₁₈Te₄₇Se₁₄", "nominal_atomic_percent": {"As": 18.0, "Ge": 21.0, "Se": 14.0, "Te": 47.0}, "how_its_cells_were_made": "A learned potential (a NEP) cooled 6 melts of about 100 atoms (starting temperature 1200 K) at 0.7 K/ps, under 0.3 GPa, and another, PET-MAD, annealed them. VASP, in r²SCAN+rVV10 without spin, then relaxed each glass's atoms and volume at 0 K. The melts were cooled under a load, which was chosen to bring six trial glasses near their measured densities. So fast a quench leaves more disorder than a real glass has, and the composition may really crystallise or unmix.", "cell": "Number 2 of 6. One cell's values scatter about the glass's.", "atoms_in_the_cell": {"As": 18, "Ge": 21, "Se": 14, "Te": 47}, "structure": {"method": "A learned potential's quench, last relaxed in r²SCAN+rVV10 by our DFT code.", "cubic_cell_side_angstrom": 14.877, "positions_angstrom": {"As": [[7.84, 11.22, 11.13], [14.86, 3.93, 7.99], [12.32, 6.95, 9.99], [3.41, 3.83, 4.77], [13.19, 10.19, 3.51], [3.18, 11.5, 13.36], [4.32, 13.19, 6.81], [2.22, 0.13, 13.61], [12.26, 6.77, 7.57], [14.6, 6.23, 7.08], [1.09, 12.79, 13.6], [13.47, 10.76, 8.73], [4.37, 14.2, 12.65], [9.77, 4.25, 9.65], [3.84, 11.52, 0.88], [10.55, 9.4, 0.67], [10.84, 5.55, 2.16], [14.63, 2.68, 0.49]], "Ge": [[10.05, 7.93, 9.94], [0.67, 13.43, 5.93], [2.78, 5.72, 12.71], [9.17, 2.17, 6.38], [3.56, 0.67, 6.73], [12.7, 12.68, 3.8], [5.57, 2.98, 13.79], [0.52, 3.92, 10.44], [8.82, 0.71, 9.85], [14.07, 8.71, 10.09], [14.63, 5.14, 3.47], [12.84, 1.94, 5.94], [5.93, 12.74, 0.55], [5.14, 5.5, 1.84], [6.7, 13.85, 6.68], [6.15, 11.24, 3.99], [2.15, 9.21, 13.16], [4.94, 9.35, 0.96], [12.53, 14.85, 1.32], [13.77, 3.11, 13.04], [10.74, 0.8, 13.14]], "Se": [[8.75, 6.11, 10.8], [3.66, 1.42, 4.5], [5.26, 1.5, 11.96], [10.21, 0.72, 7.95], [7.5, 12.1, 2.24], [14.44, 5.26, 12.2], [8.14, 2.78, 10.74], [10.87, 2.5, 4.71], [2.85, 4.18, 10.73], [10.21, 14.28, 11.27], [3.04, 7.96, 11.39], [12.64, 3.11, 8.08], [12.66, 14.43, 13.82], [0.28, 4.95, 1.08]], "Te": [[1.32, 8.94, 5.57], [6.65, 14.25, 9.29], [6.8, 6.23, 14.6], [3.66, 3.66, 0.54], [0.9, 10.62, 3.45], [8.63, 6.7, 3.04], [2.81, 7.88, 0.48], [3.01, 14.26, 10.32], [6.43, 7.79, 7.68], [14.68, 1.53, 11.22], [8.89, 0.64, 0.14], [8.16, 3.26, 14.59], [12.96, 10.52, 0.97], [5.5, 8.75, 3.47], [9.05, 8.69, 7.61], [0.98, 11.3, 7.7], [14.63, 13.89, 2.48], [9.96, 9.2, 3.22], [3.95, 12.62, 4.29], [14.41, 9.29, 12.66], [11.19, 3.34, 12.73], [1.89, 6.56, 4.06], [12.56, 6.74, 3.78], [11.1, 6.91, 14.83], [5.86, 9.51, 11.35], [2.83, 14.78, 1.3], [8.44, 4.47, 7.35], [12.24, 9.37, 6.91], [4.93, 2.27, 8.23], [5.83, 4.81, 5.07], [10.62, 13.71, 2.59], [1.11, 0.64, 7.6], [1.16, 7.39, 8.98], [5.52, 0.4, 1.0], [7.19, 9.1, 14.38], [10.07, 9.83, 11.72], [7.82, 11.6, 5.94], [7.11, 3.84, 2.79], [0.13, 2.78, 4.69], [3.27, 4.34, 7.38], [7.33, 0.91, 5.03], [5.18, 10.0, 8.71], [12.88, 13.88, 6.21], [1.0, 12.43, 10.98], [7.89, 11.97, 13.71], [12.29, 2.53, 1.58], [5.54, 5.26, 12.3]]}}, "density": {"method": "The volume that VASP's r²SCAN+rVV10 gave after the learned potential's quench.", "known_error": "It was about 4% under the measured density in 32 chalcogenide glasses and films.", "g_per_cm3": 5.03}, "thermal_conductivity": {"method": "Calculated by the harmonic theory of Allen and Feldman, in r²SCAN+rVV10 without spin, by our plane-wave PAW DFT code. That relaxed the cell's atoms again at its volume, to 0.003 eV/Å, and found its force constants by perturbation theory, at 300 eV and Γ. They were interpolated to 4×4×4 wavevectors, with the long-ranged forces of the Born charges. A mode's diffusivity sums its couplings to the others by the heat flux, and we gave that sum's delta function a Gaussian's standard deviation of 0.32 meV, which is four spacings of the lower half of the modes. The modes have Bose–Einstein statistics, and the structure is frozen at every temperature. Anharmonicity, the long free paths of sound waves, any electrons' heat and a film's interfaces are left out.", "known_error": "It usually reads low, and it failed its check on changes. For about 35 chalcogenide glasses and films at room temperature, it gave a median of about 0.75 of the measured value, and 0.6 to 1.15 for eight in ten. Most bulk selenides read about 0.7, as did Ge₂Sb₂Te₅, the best-measured film, while one laboratory's films and two Te-rich glasses mostly read high. It followed the changes among bulk Ge–Ga–Se glasses, but among like tellurides it did worse than assuming none. Other temperatures are unchecked, and many such glasses soften or crystallise below 600 K.", "at_300_k_w_per_m_k": 0.13, "along_x_y_and_z_at_300_k_w_per_m_k": [0.127, 0.13, 0.134], "by_temperature_w_per_m_k": {"100 K": 0.122, "150 K": 0.127, "200 K": 0.129, "250 K": 0.13, "300 K": 0.13, "400 K": 0.131, "500 K": 0.131, "600 K": 0.131}}, "dielectric_response": {"method": "Perturbation theory in r²SCAN+rVV10 by our DFT code, on one shifted k-point, with the ions' part from the harmonic modes at Γ. One soft mode can dominate that part in a cell.", "known_error": "These weren't checked against measurements, and defect levels in a quenched cell's gap can inflate them. In 99 chalcogenide cells the electronic constant was a median 6% above that of a method in VASP, and the static one 9%. In this cell, the program warned that the k-points may be too few for this response.", "electronic_dielectric_constant": 12.8, "static_dielectric_constant": 18.7, "mean_born_charges_e": {"As": 0.53, "Ge": 2.28, "Se": -1.75, "Te": -0.7}}, "run_times": ["r²SCAN+rVV10 relaxation, perturbation theory with a field and Allen–Feldman sums in our DFT code (100 atoms): 2,793 s on 16 vCPUs (AMD EPYC)."]}